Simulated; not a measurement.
{"formula": "La2NiAgZn", "space_group": "P2_1/m", "property": "optical response and colour of a metal", "method": {"name": "r²SCAN", "program": "dft", "known_error": "In our tests on 21 metals, its reflectance near 633 nm missed the measured one by 4 percentage points in the median, but by 19 to 28 in copper, TiN and AuAl₂, and in an earlier test by 38 in VN."}, "notes": ["The spectrum is that of independent particles, without local fields or spin–orbit coupling. The free electrons' damping isn't calculated, but taken as 0.1 eV. The transitions between bands are smeared by 0.1 eV, and their lifetimes, which would smooth peaks and dips, are left out.", "A reflectance is a flat surface's at normal incidence, and the colour is that of its mirror reflection in daylight. They and ε are means over polarisations. The film is free-standing and has that mean ε, and the sunlight is AM1.5G. The sphere is far smaller than the wavelength, and a value for a range is a mean over photon energy.", "r²SCAN puts the filled d bands of Ag too high, so any transitions from them begin too low, in a true metal by some tenths of an eV. r²SCAN misplaces the f levels of La, so the transitions from or to them are unreliable.", "The lowest plasmon is taken as the first energy at which ε₁ rises through zero with an ε₂ under 2, or under 5 if that zero is sharp. The strongest peak of energy loss can lie far higher. Over 8 eV ε₁ often grazes zero, so the plasmon can be many eV wide, and another zero could have counted. Its energy hasn't been tested against measurement."], "values": {"unscreened_plasma_energy_of_free_electrons_eV": 2.85, "least_unscreened_plasma_energy_over_polarisations_eV": 2.25, "polarisation_of_plasmon_and_onset": "in the direction in which the crystal conducts best", "lowest_plasmon_eV": 11.54, "interband_onset_eV": null, "reflectance_percent": {"450 nm": 52, "550 nm": 58, "633 nm": 59, "650 nm": 60}, "permittivity_at_633_nm": {"ε1": -5.8, "ε2": 19}, "interband_ε2": {"0.5 eV": 84, "0.75 eV": 55, "1 eV": 41, "1.25 eV": 29, "1.5 eV": 23, "2 eV": 18, "3 eV": 11, "5 eV": 5.3}, "plasmonic_quality_−ε1/ε2_at_633_nm": 0.3, "colour_CIELAB": {"L*": 81, "a*": -1, "b*": 5, "C*": 5}, "sunlight_absorbed_by_an_opaque_piece_percent": 39, "daylight_through_a_10_nm_film_percent": 27, "width_of_hyperbolic_range_eV": 0.0, "absorption_of_a_small_sphere_in_water_um2_per_um3": {"400 to 700 nm": 20, "700 to 1350 nm": 5.4}, "mean_interband_ε2_from_800_to_2500_nm": 43}, "structure": {"cell": {"a": 7.345, "b": 4.561, "c": 7.598, "beta": 112.29}, "sites": [["La", "2e", 0.134, 0.25, 0.3463], ["La", "2e", 0.2845, 0.25, 0.957], ["Ni", "2e", 0.9081, 0.25, 0.9294], ["Ag", "2e", 0.6513, 0.25, 0.3527], ["Zn", "2e", 0.5668, 0.25, 0.6887]], "relaxed_in": "r²SCAN", "starting_structure": "a calculated one from the Alexandria database"}, "ground_state": {"method": "r²SCAN", "program": "dft", "energy_above_hull_meV_per_atom": 4, "magnetic_order": "none"}, "notes_on_the_results": {"notes": ["The free electrons' plasma energy is 2.85 eV (3.3 along b, 2.9 at 27° from a and 2.3 at 49° from c). The plasmon is given for light polarised in the direction in which the crystal conducts best. With the transitions between bands, the lowest plasmon lies at 11.54 eV, where that polarisation's ε₁ rises through zero and ε₂, with the free electrons' part, is 0.74.", "For light polarised in the direction in which the crystal conducts best, the ε₂ of the transitions between bands is already over 1 at 0.3 eV, the lowest energy that is looked at, so no onset is given. A clear window, in which it stays under 1 just above the plasmon, is looked for only where the plasmon lies under 5 eV.", "At 633 nm, depending on the polarisation, the reflectance runs from 57 to 62%, a contrast of 5 points.", "The absorption of a small sphere of it in water has no strong, clear peak between 0.5 and 5 eV, but rises to 87 μm² per μm³ by 5 eV. The sphere's plasmon needs ε₁ near −3.5 and a small ε₂.", "From 0.3 eV, the lowest energy that is looked at, to 0.92 eV, ε₁ is negative for one polarisation and positive for another, and that is the widest of several such stretches. But to count as hyperbolic it has to be larger in size than ε₂ in both, and no such range is 0.05 eV wide. Within that stretch it comes nearest at 0.59 eV, where ε is −41 + 74i along b and 9.5 + 75i at 46° from c."]}, "run_times": {"this_property": ["r²SCAN single point with independent-particle optics (10 atoms, 270 k-points, 135-point k-mesh for the optics, 196 bands, k·p interpolation between the k-points): 60 s on 16 vCPUs (AMD EPYC)."]}}